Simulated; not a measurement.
{"formula": "CdGeP2", "space_group": "I-42d", "property": "phonon-limited carrier mobility", "of": {"carriers": "holes"}, "method": {"name": "Iterated Boltzmann equation with all phonons and electron–phonon matrix elements in PBEsol at the structure given, dipoles and quadrupoles included, on bands that our own script fitted to HSE06's, with spin–orbit coupling in the bands but not in the permittivities", "program": "ABINIT 10.8.3, and our DFT code for HSE06's bands", "known_error": "It leaves out defects, dopants and two-phonon scattering, and in our tests on ten mobilities it gave 0.7 to 3.2 times the measured value, and typically 1.7 times."}, "notes": ["The conductivity mass is the harmonic mean over three axes.", "Values without an axis are means over directions.", "The acoustic phonons' share is that of the resistivity's mean over directions, on the coarser mesh of wavevectors.", "The remaining notes are on the crystal's structure and ground state.", "The gap in r²SCAN is typically 20 to 30% too narrow, by our tests."], "caution": "Some of these results are doubtful; see the notes after them.", "values": {"drift_mobility_300K_cm2_per_V_s": 550, "drift_mobility_by_axis_300K_cm2_per_V_s": {"a": 400, "c": 850}, "weighted_mobility_300K_cm2_per_V_s": 110, "diffusion_coefficient_300K_cm2_per_s": 14, "momentum_relaxation_time_300K_fs": 120, "acoustic_branches_share_of_resistance_to_nearest_5_percent": 10, "conductivity_mass_300K_in_electron_masses": 0.37, "conductivity_mass_by_axis_300K_in_electron_masses": {"a": 0.51, "c": 0.24}, "density_of_states_mass_of_all_valleys_300K_in_electron_masses": 0.35, "effective_density_of_states_300K_1e19_per_cm3": 0.51, "modelled_seebeck_coefficient_at_1e18_per_cm3_300K_microvolt_per_K": 320, "modelled_highest_power_factor_300K_microwatt_per_cm_K2": 15, "electronic_permittivity": 10.2, "static_permittivity": 12.6, "highest_phonon_energy_meV": 48}, "structure": {"cell": {"a": 5.76, "c": 10.828}, "sites": [["Cd", "4a", 0, 0, 0], ["Ge", "4b", 0, 0, 0.5], ["P", "8d", 0.2834, 0.25, 0.125]], "relaxed_in": "r²SCAN", "starting_structure": "a measured one from the Crystallography Open Database"}, "ground_state": {"method": "r²SCAN", "program": "our DFT code", "energy_above_hull_meV_per_atom": 0, "magnetic_order": "none"}, "notes_on_the_results": {"notes": ["Of the holes, 87% lie in one valley at Γ and 13% in eight valleys near k = (0.14, 0, 0.22) in the cell's reciprocal vectors (135 meV further from the gap). The valleys' places and number are PBEsol's.", "The permittivities are PBEsol's, with its gap widened by 0.93 eV, as much as HSE06 widens it between PBEsol's edges. 1/ε∞ − 1/ε₀, together with the polar phonons' energy, sets how strongly those of long wavelength scatter. At shorter wavelengths the scattering keeps more of PBEsol's own screening.", "The Seebeck coefficient and the power factor are from a model with these carriers alone, in which the conductivity is a power of the energy, fitted to the Boltzmann equation's solution. The power factor is the highest within the doping that the model covers, at about 7 × 10¹⁸ per cm³. The model leaves out scattering by dopants, screening by their carriers, and phonon drag. In our tests on 19 samples of seven crystals, within the doping that it covers, it gave 0.3 to 1.4 times the measured Seebeck coefficients, and typically 0.8 times. It gave 1.2 to 6 times four measured power factors. With a third as many wavevectors the power factor is 24% higher.", "With PBEsol's own bands (conductivity mass 0.33 mₑ) and electronic permittivity (12.7), the mobility would be about 1.7 times as high. With a third as many wavevectors for the carriers, the mobility changes by under 2%. That is for the mean. The coarser mesh gives 410 in the basal plane and 830 along c.", "The power factor's model takes all the valleys as one band. Where some lie a little further from the gap, as here, that can leave it too low, by as much as half."]}, "run_times": {"this_property": ["ABINIT, PBEsol search for band valleys with its ground state (8 atoms, bands with spin–orbit coupling): 32 min on 32 vCPUs (AMD EPYC).", "ABINIT, PBEsol DFPT electron–phonon coupling with its ground state and iterative Boltzmann mobilities (8 atoms, 3×3×3 q-mesh, k-meshes up to 38×38×38 near the band edge, bands with spin–orbit coupling): 2.9 h on 60 vCPUs (AMD EPYC)."]}}